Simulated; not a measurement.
{"formula": "Ag4P2S7", "space_group": "C2/c", "property": "refractive index and optical absorption", "method": {"name": "r²SCAN by independent particles, moved to HSE06's gap, without excitons, local fields, phonons or spin–orbit coupling", "program": "dft", "known_error": "In our tests on 54 crystals with direct gaps over 1.2 eV, it missed the refractive index measured below the gap by 3% on average, while Abbe numbers were about a quarter too high, and absorption near the edge was often only half the measured."}, "notes": ["The onsets share the error of HSE06's gap. In our tests on 80 compounds of Cu or Ag, HSE06 missed the measured gap by 0.35 eV on average, and was usually too narrow.", "Coordinates of k are in the reciprocal axes of the conventional cell.", "The remaining notes are on the crystal's structure and ground state.", "r²SCAN puts Cu's and Ag's filled d levels too high, so such a compound's gap is typically 0.6 to 1.1 eV too narrow, and can close."], "structure": {"cell": {"a": 10.881, "b": 6.547, "c": 16.333, "beta": 106.73}, "sites": [["Ag", "8f", 0.0394, 0.2153, 0.0538], ["Ag", "8f", 0.2421, 0.2084, 0.662], ["P", "8f", 0.1088, 0.1779, 0.8567], ["S", "4e", 0, -0.0024, 0.25], ["S", "8f", 0.0047, 0.3654, 0.5993], ["S", "8f", 0.1731, 0.064, 0.4359], ["S", "8f", 0.2439, 0.1786, 0.1766]], "relaxed_in": "r²SCAN", "starting_structure": "a measured one from the Crystallography Open Database"}, "values": {"refractive_index_at_long_wavelengths": 2.46, "electronic_permittivity": 6.07, "refractive_index_at_589_nm": 2.6, "refractive_index_at_589_nm_by_polarisation": {"along b": 2.57, "at 50° from c": 2.58, "at 34° from a": 2.66}, "birefringence_at_long_wavelengths": 0.07, "birefringence_at_589_nm": 0.088, "abbe_number": 13, "onset_of_direct_absorption_at_1_per_μm_eV": 3.32, "onset_above_band_gap_eV": 0.42, "onset_of_direct_absorption_at_10_per_μm_eV": 3.67, "direct_absorption_at_589_nm_per_μm": 0, "efficiency_of_an_ideal_solar_cell_0.5_μm_thick_by_direct_absorption_percent": 2.4}, "ground_state": {"method": "r²SCAN", "program": "dft", "energy_above_hull_meV_per_atom": 0, "magnetic_order": "none"}, "notes_on_the_results": {"notes": ["Every transition is moved up by 0.75 eV, which makes the least direct gap 2.95 eV, as in HSE06. The band gap in HSE06 is 2.90 eV, and without phonons nothing is absorbed between the two.", "The transition across r²SCAN's least direct gap, at the zone-boundary point k = (1, 0, 0), is weak: its Kane energy 2|p|²/m is 0.07 eV, as a mean over polarisations. The first transition at that point whose mean Kane energy is 1 eV or more lies 1.38 eV higher.", "Direct absorption that is under 1 per μm, but can still matter in a thick piece, begins at the least direct gap of 2.95 eV.", "Some polarisation reaches 1 per μm at 3.23 eV, and at 3.49 eV all of them do, a spread of 0.26 eV. The first polarisation lies at 19° from a and the last along b, 90° apart.", "Up to 10 eV, the mean ε₂, smoothed, has a peak of 8.5 at 5.0 eV.", "Sunlight (AM1.5G) offers 2.4 mA/cm² above the band gap of 2.90 eV, of which a film 500 nm thick on a mirror, with no reflection at its front, absorbs 1.0 by direct transitions. With only the radiative loss of a perfect absorber with that gap, a film's efficiency would be 2.4%."]}, "run_times": {"this_property": ["HSE06 single point with band energies (26 atoms, 15 k-points, bands at 2 k-points): 36 s on 16 vCPUs (AMD EPYC).", "r²SCAN single point with independent-particle optics, 2 runs (26 atoms, 36 k-points): 18 s (1 k-point for the optics, 43 empty bands) and 6.0 min (105 empty bands) on 16 vCPUs (AMD EPYC).", "Together these used 1.8 vCPU-hours."]}}